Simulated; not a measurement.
{"title": "Sb(CH₃)₃(g) → Sb(CH₃)₂* + CH₃*, at two top atoms that face each other across a trough (bare Ga and bare As) on GaAs(110)", "sort": "dissociative adsorption", "process": "epitaxy on GaAs from the vapour, or its doping, pretreatment or contamination", "equation": "Sb(CH₃)₃(g) → Sb(CH₃)₂* + CH₃*", "surface": "GaAs(110): unreconstructed, and the face of cleavage rather than the usual one of growth. It is clean. The site is two top atoms that face each other across a trough (Ga and As), which are bare. In the equation, * marks a group on the surface.", "molecules": ["trimethylantimony"], "series": [{"series": "dissociative adsorption, as the reaction changes (crystal: GaAs; face: (110); cover of the other sites: none; at two top atoms that face each other across a trough (bare Ga and bare As))", "what_changes": "the reaction", "here": "Sb(CH₃)₃(g) → Sb(CH₃)₂* + CH₃*"}, {"series": "dissociative adsorption, as the site changes (reaction: Sb(CH₃)₃(g) → Sb(CH₃)₂* + CH₃*; crystal: GaAs; face: (110); cover of the other sites: none)", "what_changes": "the site", "here": "at two top atoms that face each other across a trough (bare Ga and bare As)"}, {"series": "dissociative adsorption, as the crystal changes (reaction: Sb(CH₃)₃(g) → Sb(CH₃)₂* + CH₃*; face: (110); cover of the other sites: none; site: two top atoms that face each other across a trough)", "what_changes": "the crystal", "here": "GaAs, at two top atoms that face each other across a trough (bare Ga and bare As)"}], "method": {"slab": "The slab has 5 atomic layers, and was built at the bulk's r²SCAN+rVV10 lattice constants. Its lowest layer is held, as is the underside's ending of H. The top's reconstruction and cover were chosen, and weren't tested against others. For this record DFT relaxed all but the 24 held atoms of the slab's 72 (Ga₃₀As₃₀H₁₂), in a periodic cell of 11.98 by 11.30 Å at 90° (1.35 nm²) that is 27.5 Å high.", "dft": "Plane-wave PAW DFT in our DFT code, with a cutoff of 510 eV (around which the plane waves fade out), a 2×2 mesh of k-points shifted from Γ by 0.5 and 0.5 of a step, Gaussian smearing of 0.02 eV and a dipole correction. Each gas is one molecule in a box, at the same cutoff. Structures were converged on r²SCAN+rVV10's own forces, to 0.03 eV/Å unless a doubt says otherwise, by our optimiser, in which a learned potential only chooses the next point. Each energy is then a single point with a search for lower electronic states, magnetic ones included. The values in HSE06-D3(BJ), rev-vdW-DF2, RPBE and ωB97M-V are such single points on r²SCAN+rVV10's structures, and not those methods' own minima or saddles. RPBE has no dispersion term, so can put a state that dispersion binds, as it does a large adsorbed molecule, far too high.", "search": "Paths were searched with the potential PET-MAD (PET-MAD-S 1.6, learned from r²SCAN without spin), with D3(BJ) added. From 2 choices of reacting atoms it relaxed 99 poses with the bonds half made, tried to climb from 16 of them to saddles, and drove the bonds from 10 other starts, and found 13 paths, repeats included. The choices were of these sorts: Sb(CH₃)₂ goes to the Ga atom and CH₃ to the As atom; Sb(CH₃)₂ goes to the As atom and CH₃ to the Ga atom. 3 of the lowest paths were then tried in DFT. The record gives one that runs downhill from the gas if there is one, and otherwise the lowest, preferring those without side reactions. Each saddle has a negative curvature in DFT, and was followed down on both sides. A lower path, or another reaction altogether, may exist. Any barrier between the gas and the path's start wasn't searched for in DFT.", "zero_point_terms": "They are harmonic, from the vibrations of 15 atoms at and around the reacting bonds, with all the others held. Each is for r²SCAN+rVV10's own states, and needn't suit a method whose value is between others. None is given for a value whose free molecule isn't wholly among those atoms.", "warnings": "The optimiser's points go through the program's interface for dynamics, which can warn of a trajectory's energy whenever the search jumps to an unrelated structure. A real change of electronic state at a given structure shows against its single point, and is then listed as a doubt."}, "known_errors": ["This sort of step missed our check against measurements. Against 3 measured activation energies of hydrides' and HCl's sticking on Si(001) and Ge(001), with zero-point terms added and the lowest of our mechanisms for each, r²SCAN+rVV10 was off by 0.33 eV on average (98% of their mean size), and too low in each. On the same structures the error was 0.26 eV (77%) in HSE06-D3(BJ), 0.21 eV (62%) in rev-vdW-DF2, 0.19 eV (57%) in RPBE. An apparent activation energy of sticking is only a rough measure of the saddle's energy from the gas.", "In 94 random steps of this kind, a second search with two to four times the tries found a path more than 0.1 eV lower, or one with no barrier, in 6, where barriers averaged 1.0 eV. Six slower ones hadn't ended, and neither search can find a mechanism that wasn't among its routes.", "On our structures, mostly of non-metals, VASP's single points repeated 133 of r²SCAN+rVV10's barriers to 0.008 eV on average (1% of their mean size), and 159 reaction energies to 0.012 eV (1%). A finer k-mesh moved such values by under 0.01 eV on average (under 1%), and by 0.17 eV at most.", "Energies are electronic ones, extrapolated to no smearing, with no zero-point, thermal or entropy terms and no spin–orbit coupling. They hold for this slab and coverage, and the slab's size wasn't varied for this case."], "doubts": ["Some of these results are doubtful; see the notes after them."], "reacting_bonds": {"site_and_mechanism": "Sb(CH₃)₂ goes to the As atom and CH₃ to the Ga atom", "bonds_to_form": ["Sb73–As8", "C74–Ga5"], "bonds_to_break": ["Sb73–C74"]}, "outcome": "One saddle was found on the path.", "values": [{"quantity": "barrier", "definition": "The energy of the saddle less that of the adsorbed complex. The path itself starts 0.69 eV above the latter, and no barrier between those two was calculated.", "eV": {"r²SCAN+rVV10": 1.48, "HSE06-D3(BJ)": 1.62, "rev-vdW-DF2": 1.34, "RPBE": 1.4, "ωB97M-V": 1.73}, "agreement": "The slab's 4 methods with dispersion span 0.39 eV, or 26% of r²SCAN+rVV10's value.", "zero_point_term_to_add_eV": {"r²SCAN+rVV10": -0.03}}, {"quantity": "saddle's energy from the gas", "definition": "The energy of the saddle less that of the reactants apart. It's negative where the saddle lies below the gas's level.", "eV": {"r²SCAN+rVV10": 0.34, "HSE06-D3(BJ)": 0.21, "rev-vdW-DF2": 0.43, "RPBE": 1.27, "ωB97M-V": 0.55}, "agreement": "The slab's 4 methods with dispersion agree on the sign, and span 0.34 eV, or 100% of r²SCAN+rVV10's value. RPBE, without dispersion, has the same sign as r²SCAN+rVV10."}, {"quantity": "reverse barrier", "definition": "The energy of the saddle less that of the path's end.", "eV": {"r²SCAN+rVV10": 1.08, "HSE06-D3(BJ)": 1.2, "rev-vdW-DF2": 0.99, "RPBE": 0.95, "ωB97M-V": 1.29}, "agreement": "The slab's 4 methods with dispersion span 0.30 eV, or 28% of r²SCAN+rVV10's value.", "zero_point_term_to_add_eV": {"r²SCAN+rVV10": 0.0}}, {"quantity": "adsorption energy", "definition": "The energy of the adsorbed complex less that of the reactants apart. It's negative where the gas binds, before it reacts. Only places near the reacting sites were searched.", "eV": {"r²SCAN+rVV10": -1.14, "HSE06-D3(BJ)": -1.41, "rev-vdW-DF2": -0.91, "RPBE": -0.13, "ωB97M-V": -1.18}, "agreement": "The slab's 4 methods with dispersion agree on the sign, and span 0.50 eV, or 44% of r²SCAN+rVV10's value. RPBE, without dispersion, has the same sign as r²SCAN+rVV10."}, {"quantity": "reaction energy", "definition": "The energy of the path's end less that of the reactants apart. It's negative where the step releases energy. The product is the minimum in which this path ends, and may not be the lowest.", "eV": {"r²SCAN+rVV10": -0.74, "HSE06-D3(BJ)": -0.99, "rev-vdW-DF2": -0.56, "RPBE": 0.32, "ωB97M-V": -0.74}, "agreement": "The slab's 4 methods with dispersion agree on the sign, and span 0.43 eV, or 58% of r²SCAN+rVV10's value. RPBE, without dispersion, has the opposite sign to r²SCAN+rVV10."}], "notes": ["No rate is given, since the barrier or the vibrations that were calculated don't support one."], "states": {"about": "All of these are r²SCAN+rVV10's, unless a key names another method. An atom's number is its place in the cell, and a bonded neighbour is any atom within about 1.3 times the sum of the covalent radii, which at a saddle can be a mere contact. Energies count from the surface before the step, with any arriving gas far away. An imaginary wavenumber is from DFT's curvature along a direction that the optimiser's model gave, so its size is a lower limit. Stiff vibrations are the harmonic ones above 1300 cm⁻¹, of the atoms around the reacting bonds alone. A slab's gap and edges are those of the whole thin slab at its k-points, surface states and underside included, so they aren't the material's own. Those points omit Γ, so they can overstate even the slab's gap, and serve only to compare states. Where a molecule has no bound empty level, its LUMO is a state of its box. The dipole is the whole cell's, and is positive where its positive end is on top.", "in_order": [{"state": "the surface before the step", "is": "a minimum", "bonded_neighbours_Å": {"Ga5": "As17 2.41, As2 2.42, As3 2.42", "As8": "Ga11 2.42, Ga10 2.42, Ga20 2.47"}, "bader_charges_e": {"Ga5": 0.68, "As8": -0.63}, "gap_eV": {"r²SCAN+rVV10": 1.73, "HSE06-D3(BJ)": 2.11}, "band_edges_from_the_vacuum_eV": {"r²SCAN+rVV10": {"highest_filled": -5.48, "lowest_empty": -3.75}, "HSE06-D3(BJ)": {"highest_filled": -5.66, "lowest_empty": -3.54}}, "dipole_e_Å": -0.12}, {"state": "the arriving gas", "is": "a molecule of SbC₃H₉", "lengths_Å": {"Sb73–C74": 2.16}, "stiff_vibrations_per_cm": [1452, 1459, 3038, 3130, 3134], "bonded_neighbours_Å": {"Sb73": "C82 2.16, C78 2.16, C74 2.16", "C74": "H77 1.09, H75 1.09, H76 1.09, Sb73 2.16"}, "bader_charges_e": {"Sb73": 1.08, "C74": -0.37}, "homo_lumo_gap_eV": {"r²SCAN+rVV10": 5.38, "HSE06-D3(BJ)": 5.57}}, {"state": "the adsorbed complex", "is": "a minimum off the path, the lowest that was found with the gas whole, which may lie at another site", "energy_eV": -1.14, "lengths_Å": {"Sb73–C74": 2.14, "Sb73–Ga6": 2.76, "Sb73–As3": 3.7}, "stiff_vibrations_per_cm": [1444, 1457, 3038, 3136, 3143], "bonded_neighbours_Å": {"As3": "Ga5 2.41, Ga15 2.44, Ga6 2.46", "Ga6": "As18 2.43, As1 2.46, As3 2.46, Sb73 2.76", "Sb73": "C74 2.14, C82 2.14, C78 2.14, Ga6 2.76", "C74": "H76 1.09, H77 1.09, H75 1.09, Sb73 2.14"}, "bader_charges_e": {"As3": -0.68, "Ga6": 0.65, "Sb73": 1.14, "C74": -0.39, "sum over the atoms from the gas": 0.22}, "gap_eV": {"r²SCAN+rVV10": 1.77, "HSE06-D3(BJ)": 2.16}, "dipole_e_Å": 0.49, "other_bonds_since_the_reactants": "Ga6–Sb73 formed"}, {"state": "the path's start", "is": "a minimum", "energy_eV": -0.45, "lengths_Å": {"Sb73–As8": 4.08, "C74–Ga5": 2.88, "Sb73–C74": 2.19}}, {"state": "the saddle", "is": "a saddle", "energy_eV": 0.34, "lengths_Å": {"Sb73–As8": 3.13, "C74–Ga5": 2.12, "Sb73–C74": 2.7}, "angles_deg": {"C74–Sb73–As8": 75, "Sb73–C74–Ga5": 165}, "imaginary_wavenumber_per_cm": 107, "stiff_vibrations_per_cm": [1382, 1416, 3030, 3188, 3218], "bonded_neighbours_Å": {"Ga5": "C74 2.12, As17 2.46, As3 2.47, As2 2.47", "As8": "Ga11 2.43, Ga10 2.44, Ga20 2.49, Sb73 3.13", "Sb73": "C82 2.17, C78 2.18, C74 2.70, As8 3.13", "C74": "H77 1.08, H76 1.08, H75 1.09, Ga5 2.12, Sb73 2.70"}, "bader_charges_e": {"Ga5": 0.84, "As8": -0.71, "Sb73": 1.08, "C74": -0.46, "sum over the atoms from the gas": 0.04}, "gap_eV": {"r²SCAN+rVV10": 1.39, "HSE06-D3(BJ)": 1.74}, "dipole_e_Å": 0.44}, {"state": "the path's end", "is": "a minimum", "energy_eV": -0.74, "lengths_Å": {"Sb73–As8": 2.65, "C74–Ga5": 1.97, "Sb73–C74": 3.8}, "stiff_vibrations_per_cm": [1436, 1440, 3019, 3102, 3113], "bonded_neighbours_Å": {"Ga5": "C74 1.97, As3 2.47, As2 2.49, As17 2.50", "As8": "Ga10 2.44, Ga11 2.46, Ga20 2.52, Sb73 2.65", "Sb73": "C78 2.16, C82 2.17, As8 2.65", "C74": "H75 1.09, H77 1.09, H76 1.09, Ga5 1.97"}, "bader_charges_e": {"Ga5": 0.91, "As8": -0.73, "Sb73": 0.97, "C74": -0.38, "sum over the atoms from the gas": -0.12}, "gap_eV": {"r²SCAN+rVV10": 1.68, "HSE06-D3(BJ)": 2.08}, "dipole_e_Å": 0.27}]}, "structures": {"about": "Positions in Å of the reacting groups and the atoms that hold them, with the vacuum along +z. The slab is periodic in its plane, so two bonded atoms may be printed a cell apart. The minima and saddles are r²SCAN+rVV10's.", "the path's start": "As2 3.99 1.14 15.48; As3 8.00 1.15 15.49; Ga5 6.00 2.39 14.90; As8 3.99 6.82 15.48; Ga10 1.98 8.00 14.81; Ga11 5.99 8.00 14.81; As17 5.99 4.16 13.26; Ga20 4.00 5.59 13.33; Sb73 4.87 4.92 18.97; C74 5.91 3.93 17.33; H75 6.96 4.21 17.32; H76 5.79 2.86 17.50; H77 5.42 4.26 16.41; C78 6.13 3.98 20.46; H79 5.99 4.48 21.42; H80 5.87 2.93 20.57; H81 7.17 4.07 20.16; C82 6.06 6.72 18.93; H83 5.96 7.23 19.89; H84 7.11 6.47 18.77; H85 5.72 7.39 18.14", "the saddle": "As2 3.99 1.10 15.48; As3 7.95 1.19 15.53; Ga5 5.94 2.60 15.19; As8 4.03 6.89 15.36; Ga10 1.94 8.03 14.81; Ga11 6.07 8.06 14.77; As17 6.00 4.11 13.26; Ga20 4.03 5.53 13.27; Sb73 4.47 5.92 18.30; C74 5.53 3.99 16.74; H75 6.28 4.76 16.59; H76 5.60 3.40 17.65; H77 4.53 4.18 16.36; C78 6.17 5.31 19.51; H79 6.16 5.92 20.41; H80 6.10 4.25 19.78; H81 7.09 5.49 18.96; C82 5.29 7.92 18.32; H83 5.40 8.20 19.37; H84 6.27 7.93 17.85; H85 4.63 8.63 17.82", "the path's end": "As2 4.02 1.10 15.51; As3 7.99 1.08 15.48; Ga5 6.02 2.57 15.37; As8 3.98 7.09 15.19; Ga10 1.82 8.15 14.71; Ga11 6.17 8.15 14.80; As17 6.01 4.06 13.36; Ga20 4.04 5.45 13.27; Sb73 3.45 6.37 17.69; C74 6.04 3.69 16.99; H75 6.87 4.41 16.96; H76 6.16 3.06 17.88; H77 5.10 4.23 17.08; C78 5.36 6.96 18.50; H79 5.27 6.96 19.58; H80 6.14 6.25 18.21; H81 5.62 7.96 18.16; C82 2.59 8.32 18.14; H83 2.63 8.44 19.22; H84 3.17 9.11 17.67; H85 1.55 8.37 17.81"}, "notes_on_the_results": {"doubts": ["The path's start lies 0.69 eV above the adsorbed complex. No path up to it was converged, so a higher saddle may lie there. Or a much easier way may start from that complex."]}, "run_times": ["relaxations with the learned potential PET-MAD and D3(BJ) (72 atoms): 32 s on 8 vCPUs (AMD EPYC).", "search for the step's paths with the learned potential PET-MAD and D3(BJ) (85 atoms): 1,463 s on 16 vCPUs (Intel Xeon).", "r²SCAN+rVV10 relaxation in our DFT code, with the learned potential PET-MAD choosing the steps, 2 runs (72 to 85 atoms): 71 to 72 s each on 16 vCPUs (AMD EPYC).", "r²SCAN+rVV10 single point in our DFT code, with a search for lower electronic states, 5 runs (72 to 85 atoms): 142 to 193 s each on 16 vCPUs (AMD EPYC, Intel Xeon).", "r²SCAN+rVV10 relaxation of a molecule in our DFT code, with the learned potential PET-MAD choosing the steps (13 atoms): 42 s on 8 vCPUs (AMD EPYC).", "r²SCAN+rVV10 single point of a molecule in our DFT code, with a search for lower electronic states (13 atoms): 45 s on 8 vCPUs (AMD EPYC).", "r²SCAN+rVV10 search for saddles and their ends in our DFT code, with the learned potential PET-MAD choosing the steps (85 atoms): 1,253 s on 16 vCPUs (AMD EPYC).", "rev-vdW-DF2 single point of a molecule in our DFT code, with a search for lower electronic states (13 atoms): 38 s on 8 vCPUs (Intel Xeon).", "RPBE single point of a molecule in our DFT code, with a search for lower electronic states (13 atoms): 15 s on 8 vCPUs (Intel Xeon).", "HSE06-D3(BJ) single point of a molecule in our DFT code, with a search for lower electronic states (13 atoms): 32 s on 8 vCPUs (Intel Xeon).", "ωB97M-V single point of a molecule in our DFT code, with a search for lower electronic states (13 atoms): 123 s on 8 vCPUs (AMD EPYC 9755).", "rev-vdW-DF2 single point in our DFT code, with a search for lower electronic states (72 atoms): 117 s on 16 vCPUs (AMD EPYC).", "RPBE single point in our DFT code, with a search for lower electronic states (72 atoms): 109 s on 16 vCPUs (AMD EPYC).", "HSE06-D3(BJ) single point in our DFT code, with a search for lower electronic states (72 atoms): 21 s on one H200.", "ωB97M-V single point in our DFT code, with a search for lower electronic states (72 atoms): 57 s on one H200.", "rev-vdW-DF2 single points on 3 structures in our DFT code, with a search for lower electronic states (85 atoms): 497 s on 16 vCPUs (Intel Xeon).", "RPBE single points on 3 structures in our DFT code, with a search for lower electronic states (85 atoms): 522 s on 16 vCPUs (Intel Xeon).", "HSE06-D3(BJ) single points on 3 structures in our DFT code, with a search for lower electronic states (85 atoms): 95 s on one H100.", "ωB97M-V single points on 3 structures in our DFT code, with a search for lower electronic states (85 atoms): 198 s on one H100.", "r²SCAN+rVV10 force constants by finite differences in our DFT code, 4 runs (72 to 85 atoms): 1,142 to 3,148 s each on 16 vCPUs (AMD EPYC, Intel Xeon).", "r²SCAN+rVV10 force constants by finite differences in our DFT code (13 atoms): 210 s on 8 vCPUs (Intel Xeon)."]}